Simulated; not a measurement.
{"formula": "Mg2SiO4", "space_group": "P-3m1", "property": "point defect", "of": {"defect": "P on Si's site"}, "method": {"name": "HSE06 supercell at one k-point, with the atoms held where r²SCAN left them after a search in PBEsol, and corrected for its size", "program": "VASP 6.6.1, with our DFT code for the band gap and the permittivities, and pydefect 0.10.1 for the correction", "known_error": "Twenty donors' levels were 0.13 eV from measured ones on average, but the eight deeper than 0.1 eV were 0.3 off and the worst 1.2."}, "notes": ["Charges from +1 to −1 were calculated, in a supercell of 84 atoms whose images lie 9.6 Å apart. There, at one mean-value k-point, away from Γ, VASP relaxed twelve defect structures with PBEsol, and then, with r²SCAN, the best at each charge that the defect held. A relaxation stops, often at its first step in the second functional, once it is predicted to gain under 4 meV more in the first or 8 meV in the second, and that gain is counted. One that runs out of steps may have up to 50 meV left. The size correction (after Kumagai and Oba) uses a static permittivity of 6.7 to 7.9 by axis.", "Only the nearest neighbours are listed, so longer bonds may be left out.", "The remaining notes are on the crystal's structure and ground state.", "A real form can lie above another if it is made at high pressure or temperature. DFT can also misrank two forms, as r²SCAN puts rutile above anatase, and hcp Co above bcc.", "The gap in r²SCAN is typically 20 to 30% too narrow, by our tests."], "caution": "Some of these results are doubtful; see the notes after them.", "structure": {"cell": {"a": 5.939, "c": 4.777}, "sites": [["Mg", "1a", 0, 0, 0], ["Mg", "3f", 0.5, 0, 0.5], ["Si", "2d", "1/3", "2/3", 0.073], ["O", "2d", "1/3", "2/3", 0.735], ["O", "6i", 0.1884, 0.8116, 0.2232]], "relaxed_in": "r²SCAN", "starting_structure": "a calculated one from the Materials Project"}, "values": {"host_band_gap_eV": 6.67, "stable_charges": null, "transition_levels": [{"charges": "+1/-1", "above_valence_band_eV": null, "below_conduction_band_eV": null}]}, "ground_state": {"method": "r²SCAN", "program": "our DFT code", "energy_above_hull_meV_per_atom": 66, "magnetic_order": "none"}, "notes_on_the_results": {"notes": ["VASP then ran HSE06 on three of the defect's structures and on the perfect cell, with the atoms held. Those are the states that were stable in r²SCAN or might become so, and the hybrid hasn't tested any other charge. The valence-band top is the perfect cell's highest level, moved by r²SCAN's step from its k-point to the true top, and the gap of 6.7 eV is HSE06's by our DFT code.", "As the Fermi level rises through the gap, the defect's charge seems to go from +1 to −1. (+1/−1) isn't settled: at a charge of 0, the study in r²SCAN, with self-interaction taken out, traps its electron, and the hybrid binds it less than that study does, and by under 0.6 eV if at all, on a structure from that study. Whatever that state's energy, the charges +1 and −1 cross 5.70 eV above the valence-band top and 0.97 eV below the conduction-band bottom, so the donor level is at least that deep. The charge of −1 may not be stable at all, since the state at a charge of 0 may lie lower.", "Counting from the valence-band top, the study from r²SCAN's energies, in the same gap, has (+1/0) at 5.36 eV; (0/−1) unsettled at 5.97 eV. That study's energy at a charge of 0 isn't plain r²SCAN's, whose self-interaction tends to spread a carrier. The trapped electron's energy is taken from its orbital, as calculated in the same structure without that carrier. Not all of that study's levels are settled.", "At a charge of +1, it has 4 O at 1.53 to 1.56 Å, where Si had 4 O at 1.61 to 1.65 Å. At a charge of −1, it has 3 O at 1.59 Å, where Si had 4 O at 1.61 to 1.65 Å (of which 1 O is now 3.10 Å away), and lies 0.9 Å off the site.", "With self-interaction taken out, the study in r²SCAN traps an electron 1.31 eV from the conduction-band bottom, at a charge of 0. Methods can differ by half an eV or more on such a carrier, even on one structure.", "These further numbers aren't settled. A state at a charge of 0 isn't counted, since a carrier is bound less than in r²SCAN with its self-interaction taken out. If it is counted, then by HSE06's own states, at +1, 0 and −1, the metastable (+1/0) lies 0.05 eV below the conduction-band bottom.", "HSE06 often makes so wide a gap too narrow, by a few tenths of an eV or, in the widest, by over 2 eV, so levels may lie further from one edge or both than is given, and one just inside the true gap may be missed.", "The remaining notes are on the crystal's structure and ground state.", "The crystal lies 66 meV per atom above another structure of this formula, a measured one (COD 9014297) in space group Pnma."]}, "run_times": {"this_property": ["Our DFT code, r²SCAN single point (14 atoms, 80 k-points): 6 s on 4 vCPUs (AMD EPYC).", "Our DFT code, HSE06 single point (14 atoms, 48 k-points): 13 s on 16 vCPUs (AMD EPYC).", "Our DFT code, r²SCAN single point with band energies (14 atoms, 150 k-points, bands at 4 k-points): 9 s on 4 vCPUs (AMD EPYC).", "Our DFT code, r²SCAN DFPT Γ-point phonons, permittivity and Born charges with their ground state (14 atoms, 80 k-points, further k-points of its own for the field's response): 19 s on 16 vCPUs (AMD EPYC).", "pydefect, finite-size charge corrections, 16 runs: 2 to 4 s each on 4 vCPUs, summing to 47 s.", "Its runs, timed or not, include those on the perfect crystal, and the semilocal search for the defect's structures."]}}